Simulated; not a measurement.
{"property": "energy of a planar fault", "host": "SiC", "host_structure": "zinc-blende", "fault": "coherent twin boundary on (1 1 1)", "condition": "−2% of biaxial strain", "series": ["The coherent twin boundary on (1 1 1) in zinc-blende SiC, by biaxial strain"], "definition": "The energy is the excess over the perfect crystal, for each unit of the fault's area. The twin is a rotated one, which keeps the crystal's polarity. A negative energy means that the faulted crystal lies below the perfect one. The strain lies in the fault's plane, and the crystal is free along the normal.", "method": "r²SCAN, with plane waves and PAW, in a periodic cell of 56 atoms with no vacuum, and two boundaries in its 71 Å. The stacking defines the structure, so none was searched for. The atoms and the cell relaxed along the normal, keeping the threefold symmetry. The plane waves faded out smoothly about a cutoff of 390 eV, with Gaussian smearing of 0.01 eV, and energies are taken to zero width. It was relaxed on 9×9×1 k-points, and its energy is on 15×15×1. The DFT code's search for lower electronic states ran on each final structure, and included magnetic ones. HSE06, PBEsol and LDA repeated it as single points on r²SCAN's structures, at 390, 390 and 390 eV. The structures were scaled by 1.000 for PBEsol and 0.994 for LDA, which brings the pure host to that functional's own volume. HSE06 took the coarser mesh, and its energies add r²SCAN's change from that to the finer one. TASK gave band edges alone. There is no spin–orbit coupling, and no vibration or temperature. Neighbours are listed out to 2.30 Å, or to 1.22 times the nearest one's distance if that is more.", "known_errors": "Against measured intrinsic, I2 and single Shockley faults in 20 semiconductors, the median error was 10% (6 mJ/m²) in r²SCAN, 11% in HSE06, 18% in PBEsol and 29% in LDA. r²SCAN missed by a factor of 1.7 to 4.6 in ZnO, where it was low, and in GaN, InN, BeO, ZnS and ZnSe, where it was high. Other stackings' energies weren't checked. Cells half as long again moved 14 faults' energies by 1.2 mJ/m² (0.5%) on average, and at most by 9 (2.5%). The effect of strain or of carriers hasn't been checked against measurements.", "fault_energy_mJ_per_m2": {"r2SCAN": -13.7, "HSE06": -16.8, "PBEsol": -25.6, "LDA": -24.8}, "agreement": "The methods agree on the sign. They span 11.9, or 59% of their mean size.", "band_edges": {"about": "These are one-electron levels of the repeated cell, with no exciton. Each shift is from the perfect crystal's edge, aligned by the atoms' potentials midway between faults, and a narrowing over the gap means that the bands overlap. r²SCAN looked for the edges at the crystal's valleys and along lines of the plane's zone, and the other functionals took its best k-points, which are in the cell's first two reciprocal vectors. A share is a level's within 4 Å of a fault's middle, where 21% of the atoms lie. A level that the fault binds weakly or repels depends on the faults' spacing, and on the field that their steps of potential leave between them. A shift away from the gap comes from the repetition, and a lone fault has none. Against 12 measured falls of an exciton's energy at stacking faults, HSE06's narrowing had a median error of 23% (0.03 eV). It was within 15% for six of seven faults in 4H-SiC and 78% too large for the (4,1) fault, and 31 to 52% too small in GaN, ZnO and GaAs. Other boundaries' levels weren't checked. Cells half as long again moved five narrowings by 0.02 eV (14%) on average, and more than doubled 3C-SiC's, which is polar.", "HSE06": {"perfect_gap_eV": 2.103, "narrowing_eV": -0.057, "last_filled_level": {"shift_eV": 0.017, "share_near_a_fault": 0.37, "k_in_the_plane": [0.0, 0.0]}, "first_empty_level": {"shift_eV": 0.074, "share_near_a_fault": 0.07, "k_in_the_plane": [0.5, 0.0]}}, "r2SCAN": {"perfect_gap_eV": 1.594, "narrowing_eV": -0.057, "last_filled_level": {"shift_eV": 0.015, "share_near_a_fault": 0.35, "k_in_the_plane": [0.0, 0.0]}, "first_empty_level": {"shift_eV": 0.072, "share_near_a_fault": 0.07, "k_in_the_plane": [0.5, 0.0]}}, "TASK": {"perfect_gap_eV": 1.849, "narrowing_eV": -0.058, "last_filled_level": {"shift_eV": 0.017, "share_near_a_fault": 0.35, "k_in_the_plane": [0.0, 0.0]}, "first_empty_level": {"shift_eV": 0.076, "share_near_a_fault": 0.07, "k_in_the_plane": [0.5, 0.0]}}, "agreement_on_the_narrowing": "The methods agree on the sign. They span 0.001, or 2% of their mean size."}, "rise_in_an_electron's_potential_energy_across_the_fault_towards_the_cation_face_eV": {"r2SCAN": 0.108, "HSE06": 0.11, "PBEsol": 0.103, "LDA": 0.103}, "at_the_fault_r2SCAN": {"energy_for_each_cell_of_the_plane_meV": -6.7, "area_of_that_cell_ang2": 7.89, "on_the_coarser_mesh_mJ_per_m2": -13.7, "expansion_along_the_normal_ang": 0.007, "layers_by_cubic_or_hexagonal_stacking": "ccccccchccccccccccccchcccccc", "nearest_inequivalent_atoms": [{"element": "C", "height_ang": -4.11, "stacking": "cubic", "neighbours_ang": "3 Si at 1.857, 1 Si at 1.882", "bader_charge_e": -2.92}, {"element": "Si", "height_ang": -3.47, "stacking": "cubic", "neighbours_ang": "3 C at 1.857, 1 C at 1.882", "bader_charge_e": 2.92}, {"element": "C", "height_ang": -1.59, "stacking": "cubic", "neighbours_ang": "3 Si at 1.859, 1 Si at 1.882", "bader_charge_e": -2.93}, {"element": "Si", "height_ang": -0.94, "stacking": "hexagonal", "neighbours_ang": "3 C at 1.859, 1 C at 1.887", "bader_charge_e": 2.92}, {"element": "C", "height_ang": 0.94, "stacking": "hexagonal", "neighbours_ang": "3 Si at 1.857, 1 Si at 1.887", "bader_charge_e": -2.92}, {"element": "Si", "height_ang": 1.58, "stacking": "cubic", "neighbours_ang": "3 C at 1.857, 1 C at 1.882", "bader_charge_e": 2.93}, {"element": "C", "height_ang": 3.47, "stacking": "cubic", "neighbours_ang": "3 Si at 1.858, 1 Si at 1.882", "bader_charge_e": -2.92}, {"element": "Si", "height_ang": 4.11, "stacking": "cubic", "neighbours_ang": "3 C at 1.858, 1 C at 1.882", "bader_charge_e": 2.92}]}, "perfect_crystal_r2SCAN": {"space_group": "F-43m (216)", "unstrained_cell_to_which_the_indices_refer": {"a_ang": 4.356, "b_ang": 4.356, "c_ang": 4.356, "alpha": 90.0, "beta": 90.0, "gamma": 90.0}, "bulk_modulus_at_fixed_shape_and_sites_GPa": 227, "unstrained_gap_eV": 1.72, "stress_xx_yy_zz_GPa_tension_positive": [-13.4, -13.4, 0.0], "atoms": [{"element": "C", "neighbours_ang": "3 Si at 1.858, 1 Si at 1.882", "bader_charge_e": -2.92}, {"element": "Si", "neighbours_ang": "3 C at 1.858, 1 C at 1.882", "bader_charge_e": 2.92}]}, "structure_r2SCAN": {"space_group": "P6_3mc (186)", "cell_ang": [[3.019, 0.0, 0.0], [1.509, 2.614, 0.0], [0.0, 0.0, 70.71]], "atoms_ang": ["Si 0.000 0.000 -0.007", "C 0.000 0.000 1.875", "Si 3.019 1.743 2.518", "C 3.019 1.743 4.400", "Si 1.509 0.871 5.043", "C 1.509 0.871 6.925", "Si 0.000 0.000 7.568", "C 0.000 0.000 9.450", "Si 3.019 1.743 10.093", "C 3.019 1.743 11.975", "Si 1.509 0.871 12.618", "C 1.509 0.871 14.500", "Si 0.000 0.000 15.142", "C 0.000 0.000 17.024", "Si 3.019 1.743 17.671", "C 3.019 1.743 19.557", "Si 0.000 0.000 20.199", "C 0.000 0.000 22.080", "Si 1.509 0.871 22.724", "C 1.509 0.871 24.606", "Si 3.019 1.743 25.248", "C 3.019 1.743 27.131", "Si 0.000 0.000 27.773", "C 0.000 0.000 29.656", "Si 1.509 0.871 30.298", "C 1.509 0.871 32.181", "Si 3.019 1.743 32.823", "C 3.019 1.743 34.706", "Si 0.000 0.000 35.348", "C 0.000 0.000 37.231", "Si 1.509 0.871 37.873", "C 1.509 0.871 39.755", "Si 3.019 1.743 40.398", "C 3.019 1.743 42.280", "Si 0.000 0.000 42.923", "C 0.000 0.000 44.805", "Si 1.509 0.871 45.448", "C 1.509 0.871 47.330", "Si 3.019 1.743 47.973", "C 3.019 1.743 49.855", "Si 0.000 0.000 50.497", "C 0.000 0.000 52.379", "Si 1.509 0.871 53.026", "C 1.509 0.871 54.913", "Si 0.000 0.000 55.554", "C 0.000 0.000 57.436", "Si 3.019 1.743 58.079", "C 3.019 1.743 59.961", "Si 1.509 0.871 60.604", "C 1.509 0.871 62.486", "Si 0.000 0.000 63.128", "C 0.000 0.000 65.011", "Si 3.019 1.743 65.653", "C 3.019 1.743 67.536", "Si 1.509 0.871 68.178", "C 1.509 0.871 70.061"]}, "run_times": ["r²SCAN relaxation of the perfect crystal, in the DFT code (2 atoms): 8 s on 8 vCPUs (AMD EPYC).", "r²SCAN relaxation of a fault, with single points of it and of the perfect crystal, in the DFT code (56 atoms): 120 s on 16 vCPUs (AMD EPYC).", "HSE06 single points on r²SCAN's structures, in the DFT code (56 atoms): 1,217 s on 16 vCPUs (Intel Xeon Platinum 8488C).", "PBEsol search for the perfect crystal's volume, in the DFT code (2 atoms): 3 s on 8 vCPUs (AMD EPYC).", "PBEsol single points on r²SCAN's structures, in the DFT code (56 atoms): 174 s on 16 vCPUs (Intel Xeon).", "LDA search for the perfect crystal's volume, in the DFT code (2 atoms): 4 s on 8 vCPUs (AMD EPYC).", "LDA single points on r²SCAN's structures, in the DFT code (56 atoms): 165 s on 16 vCPUs (Intel Xeon).", "TASK single points on r²SCAN's structures, in the DFT code (56 atoms): 466 s on 16 vCPUs (Intel Xeon)."]}